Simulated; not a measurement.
{"formula": "CsErP2O7", "space_group": "P2_1/c", "property": "band gap", "method": {"name": "HSE06, without phonons or spin–orbit coupling", "program": "our DFT code"}, "notes": ["Real 4f levels can lie within the gap, and absorb light below it.", "Coordinates of k are in the reciprocal axes of the conventional cell.", "The remaining notes are on the crystal's structure and ground state.", "Er is calculated as trivalent, with its 4f electrons held in the core, so their moment and levels are left out. Its PAW file is pslibrary's, regenerated with an added f projector that was set by agreement with VASP."], "structure": {"cell": {"a": 7.912, "b": 10.836, "c": 8.769, "beta": 104.43}, "sites": [["Cs", "4e", 0.1972, 0.19, 0.0528], ["Er", "4e", 0.2368, 0.5993, 0.2545], ["P", "4e", 0.1309, 0.5966, 0.8236], ["P", "4e", 0.4255, 0.6299, 0.6834], ["O", "4e", 0.0024, 0.503, 0.73], ["O", "4e", 0.0856, 0.7268, 0.761], ["O", "4e", 0.1512, 0.5869, 0.9985], ["O", "4e", 0.3185, 0.5606, 0.7941], ["O", "4e", 0.3255, 0.6052, 0.5151], ["O", "4e", 0.3956, 0.0701, 0.773], ["O", "4e", 0.4374, 0.7344, 0.2279]], "relaxed_in": "r²SCAN", "starting_structure": "a calculated one from the Materials Project"}, "values": {"band_gap_eV": 6.97, "gap_type": "indirect, but nearly direct", "valence_top_at": "zone-boundary point k = (0.5, 0, 0)", "conduction_bottom_at": "Γ", "least_direct_gap_eV": 6.99, "least_direct_gap_at": "Γ"}, "ground_state": {"method": "r²SCAN", "program": "our DFT code", "energy_above_hull_meV_per_atom": 0, "band_gap_eV": 5.92, "magnetic_order_without_4f_moments": "none"}, "notes_on_the_results": {"on_the_method": {"known_error": "In our tests on 19 crystals other than halides to which it gave over 6 eV, HSE06 missed the measured gap, mostly an edge of absorption, by 0.65 eV on average, and was usually too narrow."}}, "run_times": {"this_property": ["Our DFT code, HSE06 single point with band energies (44 atoms, 8 k-points, bands at 4 k-points): 6.4 min on 32 vCPUs (Intel Xeon)."]}}